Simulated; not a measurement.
{"step": "Co(CH2CHCH2)(CO)3* → Co(CH2CHCH2)(CO)2* + CO*", "face": "CoSi₂(110)", "about": "Part of a network of reactions for the thermal atomic layer deposition of CoSi2 on itself. The slab was cut from the crystal at rev-vdW-DF2's lattice (a = 5.349 Å), and is 7.6 Å thick, with its lowest 60% of atoms held and Co and Si outermost. In rev-vdW-DF2 its surface energy is 16% above that of the lowest face that was tried, (111), at chemical potentials midway between those of the film's equilibria with its two neighbouring solids. In rev-vdW-DF2's tests of this slab with Cl, CO and an adatom, a finer k-mesh than the energies' moved an energy of adsorption by up to 0.03 eV (1.8%), a wider cell (where the site was the same) by 0.02 eV (1.3%), and more held layers by 0.03 eV (1.8%), where the percentages are of those energies' mean size.", "method": "Plane-wave PAW DFT in our DFT code. rev-vdW-DF2 made the structures and vibrations, from starts that learned potentials proposed, and r²SCAN+rVV10, optB88-vdW and RPBE are single points on those structures. optB88-vdW is close kin to rev-vdW-DF2, so their agreement shows little, and RPBE has no dispersion, so it binds large fragments too weakly. A star marks what is adsorbed. Each fragment is alone in its cell on a clean face, where a film that grows is crowded and rough. Energies are electronic, with no zero-point energy unless they say so. The slab is Co40Si80, with its lowest 72 atoms held, in a cell of 1.62 nm² by 27.5 Å, with a dipole correction. Its k-mesh is 2×2 shifted for structures and 2×2 shifted for energies, which are extrapolated from a Gaussian smearing of 0.2 eV. Each energy had a search for lower electronic states. rev-vdW-DF2's also tested for a magnet, and the other methods have spin only where it found one. Wavenumbers are with the slab held still, so by the reduced mass the stretch of a bond to one of its atoms is too low, by up to about half where that atom is much the lighter. Reactants and products are each at their lowest found, and apart, from runs that aren't among those timed here. For a metal complex that any cycle doses, a whole silane, H2, O2, O3 and N2O, that is only among the forms in which it lands from the gas. Free molecules and solids were relaxed in rev-vdW-DF2 too, in cells and meshes of their own, and each method has one cutoff for them and the slab. Atoms count as bonded within 1.22 times the sum of their covalent radii plus 0.1 Å, and hollows of different stacking aren't told apart.", "search": "The learned potential PET-MAD began 36 scans and 80 guesses with the bonds half made, and refined the lowest, which it also tried at 24 other places. Another learned potential climbed from 32 copies of the lowest tops. DFT tried 2 of the lowest paths, and a lower one may exist. Moves between sites and conformers are taken to be faster than the step. One calculator jumped between all these structures, which is the likely cause of any warning on its trajectory's energy.", "known_errors": ["Against 15 barriers of small molecules on Ru, Rh, Ir and NiAl, derived from measurements (three are those of functionals that match molecular beams, one of them RPBE), the mean absolute error was 0.41 eV (46% of the mean size) in rev-vdW-DF2, 0.50 (55%) in r²SCAN+rVV10, 0.35 (39%) in optB88-vdW and 0.16 (18%) in RPBE. On average rev-vdW-DF2 put the 7 from the gas 0.56 eV (77%) too low, the 5 splittings on the surface 0.29 eV (31%) too low and the 3 recombinations 0.28 eV (22%) too high. In rev-vdW-DF2, 29 differences between them of over 0.2 eV (0.87 on average) were 58% off, and 86% had the right sign. So rev-vdW-DF2 missed our pass mark (0.2 eV and 25%, with differences under 50% off and 85% right in sign). RPBE met it. Trends between faces are barely tested. No measured case had a halogen, a precursor or a large ligand, or was on Mo or a silicide.", "In all 26 whole reactions that were checked against tabulated enthalpies (of metal halides, carbonyls and RuO₄), all four methods put the way from the gaseous precursor to the film too far uphill, by a mean 1.6 to 1.9 eV a molecule (47% to 57% of the mean size). Their spread doesn't show this error, and how it's shared among the steps is unknown.", "A random 162 steps were searched again on PET-MAD alone, about three times as hard and from another seed. In rev-vdW-DF2 its top was over 0.1 eV lower (about 14% of a typical barrier) in 24, and that much higher in 11. Only 10 of the lower ones were converged saddles that lead to the products, and those were at most 0.5 eV lower.", "As a test of the program alone, VASP made r²SCAN+rVV10 single points on the same structures for 1099 steps of smaller fragments without spin. Its barriers differed from our DFT code's by a mean 0.004 eV (0.6% of their mean size), and by at most 0.03."], "outcome": "The top is a saddle that was converged on DFT's forces, with a negative curvature along its mode. DFT relaxations from its two sides gave the structures before and after it. Those could stop at 0.05 eV/Å, so either may be a shelf and no true minimum. It's the highest point of a path of several stages, not all of which DFT followed. ", "top_above_the_reactants_eV": {"rev-vdW-DF2": 0.14, "r²SCAN+rVV10": 0.12, "optB88-vdW": 0.16, "RPBE": 0.37, "range": "0.25 eV, 127% of their mean size (0.04 eV without RPBE)"}, "top_above_the_free_molecule_eV": {"rev-vdW-DF2": -0.39, "r²SCAN+rVV10": -0.53, "optB88-vdW": -0.51, "RPBE": 0.67, "range": "1.20 eV, 229% of their mean size (0.14 eV without RPBE)", "signs": "differ, but only by RPBE's"}, "reaction_energy_eV": {"rev-vdW-DF2": -2.67, "r²SCAN+rVV10": -2.95, "optB88-vdW": -2.52, "RPBE": -2.1, "range": "0.85 eV, 33% of their mean size (0.43 eV without RPBE)", "signs": "agree"}, "rates": {"about": "By transition-state theory, at kT/h over the highest in free energy of the top and the two sides, with no tunnelling, diffusion or count of equivalent paths. Where two fragments meet, a constant is per site, and is to be multiplied by both coverages. The adsorbate's atoms vibrate harmonically on a rigid slab, with imaginary modes and those under 50 cm⁻¹ raised to that, which understates the entropy of what is loosely bound.", "°C": [200, 300, 400], "forward": {"rev-vdW-DF2_zero_point_change_to_the_top_eV": -0.01, "rev-vdW-DF2_prefactor_over_the_top_at_300_°C_per_s": "5.4e+11", "log10_rate_constant_per_s": {"rev-vdW-DF2": [10.4, 10.6, 10.8], "r²SCAN+rVV10": [10.6, 10.8, 10.9], "optB88-vdW": [10.1, 10.4, 10.6], "RPBE": [7.9, 8.6, 9.0], "range": [2.7, 2.2, 1.9], "range_without_RPBE": [0.5, 0.4, 0.3]}}, "backward": {"rev-vdW-DF2_zero_point_change_to_the_top_eV": 0.02, "rev-vdW-DF2_prefactor_over_the_top_at_300_°C_per_s": "3.2e+13", "log10_rate_constant_per_s": {"rev-vdW-DF2": [-16.6, -11.3, -7.6], "r²SCAN+rVV10": [-19.4, -13.6, -9.6], "optB88-vdW": [-15.2, -10.2, -6.7], "RPBE": [-13.0, -8.3, -5.1], "range": [6.4, 5.3, 4.5], "range_without_RPBE": [4.2, 3.4, 2.9]}}, "from_the_gas": {"about": "Of an ideal gas that is trapped at every collision, and then either leaves or takes this step, on 15 sites a nm².", "collisions_per_site_and_s_at_10_Pa": [6000.0, 5400.0, 5000.0], "log10_chance_per_collision": {"rev-vdW-DF2": [-1.8, -2.3, -2.6], "r²SCAN+rVV10": [-0.5, -1.2, -1.7], "optB88-vdW": [-0.6, -1.3, -1.8], "RPBE": [-13.1, -11.7, -10.6], "range": [12.6, 10.5, 8.9], "range_without_RPBE": [1.3, 1.1, 0.9]}}}, "in_rev-vdW-DF2": {"apart": {"Co(CH2CHCH2)(CO)3*": "no bond to the slab", "Co(CH2CHCH2)(CO)2*": "Co to 2 Co and 2 Si; C to 1 Si; C to 1 Co", "CO*": "C to 1 Co"}, "along_the_path": {"before": {"eV_against_the_top_on_the_structures_mesh": -0.11, "parting_Co1–C14_Å": 1.77, "bonded": "no bond to the slab"}, "top": {"eV_against_the_top_on_the_structures_mesh": 0.0, "parting_Co1–C14_Å": 1.81, "bonded": "no bond to the slab"}, "after": {"eV_against_the_top_on_the_structures_mesh": -0.66, "parting_Co1–C14_Å": 2.52, "bonded": "Co to 1 Co and 1 Si; C to 1 Co and 1 Si; O to 1 Co; C to 1 Co"}}, "at_the_top": {"bonds_to_the_slab_Å": "none, and the nearest contact is 2.70 Å", "own_bonds_Å": {"Co1–C2": 2.15, "Co1–C5": 2.04, "C2–C5": 1.4, "Co1–C7": 2.1, "C5–C7": 1.42, "Co1–C10": 1.78, "C10–O11": 1.15, "Co1–C12": 1.77, "C12–O13": 1.15, "Co1–C14": 1.81, "C14–O15": 1.16}, "bader_charge_e": -0.0, "bader_charges_e": {"Co1": 0.66, "C2": -0.11, "C5": -0.08, "C7": -0.12, "C10": 0.97, "O11": -1.11, "C12": 0.94, "O13": -1.12, "C14": 0.86, "O15": -1.13}, "work_function_eV": {"clean": 5.1, "with_it": 4.68}, "largest_move_of_a_slab_atom_Å": 0.16, "wavenumbers_cm-1": "52i 28 36 38 54 61 91 92 109 119 122 154 302 327 353 364 414 427 457 485 502 512 522 539 584 764 789 904 922 944 957 1012 1192 1216 1382 1461 1489 1918 1991 2033 3029 3039 3063 3115 3127", "structure_Å": "Co1 0.00 0.00 3.39; C2 1.92 -0.88 3.77; H3 1.97 -0.94 4.86; H4 2.80 -0.45 3.28; C5 1.06 -1.70 3.03; H6 1.25 -1.85 1.97; C7 -0.18 -2.08 3.60; H8 -0.25 -2.32 4.66; H9 -0.92 -2.57 2.96; C10 -0.53 0.24 5.08; O11 -0.90 0.44 6.15; C12 0.81 1.55 3.12; O13 1.34 2.57 3.07; C14 -1.61 0.32 2.64; O15 -2.72 0.65 2.65"}}, "notes": ["Co(CH2CHCH2)(CO)3* is taken as it lands from the gas, with no full bond from its Co to the slab. A form with one may be much lower, and may be the one in which it lands on another face.", "Whatever has over nine atoms other than H is in a wider cell than the rest. Each energy is taken against its own cell's clean slab.", "In RPBE the reactant lies above the free molecule at this structure, so that method's rates here mean little."], "run_times": ["a search for a fragment's poses with the learned potential PET-MAD (135 atoms): 2,469 s on 16 vCPUs (Intel Xeon).", "a search for a step's saddles with the learned potential PET-MAD (135 atoms): 8,060 s on 16 vCPUs (Intel Xeon).", "rev-vdW-DF2 search for a saddle and its ends in our DFT code, with the learned potential PET-MAD choosing the steps, 2 runs (135 atoms): 1,632 to 3,100 s each on 16 vCPUs (AMD EPYC, Intel Xeon).", "rev-vdW-DF2 relaxation of a slab in our DFT code (120 atoms): 55 s on 16 vCPUs (AMD EPYC).", "rev-vdW-DF2 single point on a slab in our DFT code, with a search for lower electronic states, 3 runs (120 to 135 atoms): 70 to 423 s each on 16 vCPUs (AMD EPYC, Intel Xeon).", "r²SCAN+rVV10 single point on a slab in our DFT code, with a search for lower electronic states, 2 runs (120 to 135 atoms): 239 to 404 s each on 16 vCPUs (AMD EPYC, Intel Xeon).", "optB88-vdW single point on a slab in our DFT code, with a search for lower electronic states, 2 runs (120 to 135 atoms): 33 to 151 s each on 16 vCPUs (AMD EPYC, Intel Xeon).", "RPBE single point on a slab in our DFT code, with a search for lower electronic states, 2 runs (120 to 135 atoms): 39 to 49 s each on 16 vCPUs (AMD EPYC).", "searches for saddles and their ends with a learned potential, and not DFT (135 atoms): 33 s on one shared H100.", "rev-vdW-DF2 force constants of an adsorbate by finite differences in our DFT code, 3 runs (135 atoms): 738 to 2,094 s each on 16 vCPUs (AMD EPYC, Intel Xeon)."]}